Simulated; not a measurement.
{"formula": "HfZrBi", "space_group": "I4mm", "property": "electric field gradients and quadrupole couplings", "method": {"name": "r²SCAN", "program": "dft", "known_error": "In our tests on 74 crystals, none a known magnet or with a U, 83 quadrupole couplings lay typically 10% from the measured ones, but small ones can be far off, and in four salts with nearly degenerate d orbitals Fe's Mössbauer splittings were mostly 1.6 to 3 times too large."}, "notes": ["The gradients are for atoms at rest. Vzz is the tensor's principal value of largest size. A coupling is the size of eQVzz/h, for the isotope's tabulated quadrupole moment Q (Stone, IAEA, INDC(NDS)-0833, 2021, and for Bi arXiv:2503.19488). The gradients are calculated with harder PAW data than usual, which can change the gradients at elements other than Bi by about a tenth.", "Spin–orbit coupling is left out, which can move the gradients at and beside Hf and Bi. In our tests it moved some heavy elements' by next to nothing, and Bi's in Bi₂Se₃ by over half.", "The gradients are those of the magnetic state, whose order, uneven filling of the orbitals or slight distortion can give a site a gradient or an asymmetry that the structure's symmetry forbids. Where it makes a site's atoms differ, the largest is given. An NQR line leaves out the hyperfine field of that order, which would split it."], "caution": "Some of these results are doubtful; see the notes after them.", "structure": {"cell": {"a": 3.784, "c": 9.727}, "sites": [["Hf", "2a", 0, 0, 0], ["Zr", "2a", 0, 0, 0.3274], ["Bi", "2a", 0, 0, 0.6633]], "relaxed_in": "r²SCAN", "starting_structure": "a calculated one from the Alexandria database"}, "values": {"sites": {"Hf": {"Vzz_1e21_V_per_m2": -8.94, "asymmetry": 0.0, "isotope": "177Hf", "quadrupole_coupling_size_MHz": 729, "highest_NQR_line_MHz": 156}, "Zr": {"Vzz_1e21_V_per_m2": -2.64, "asymmetry": 0.0, "isotope": "91Zr", "quadrupole_coupling_size_MHz": 11.2, "highest_NQR_line_MHz": 3.37}, "Bi": {"Vzz_1e21_V_per_m2": 21.1, "asymmetry": 0.0, "Vzz_axis": "along c (along its bonds to Hf and Zr)", "isotope": "209Bi", "quadrupole_coupling_size_MHz": 215, "highest_NQR_line_MHz": 35.8}}}, "ground_state": {"method": "r²SCAN", "program": "dft", "energy_above_hull_meV_per_atom": 61, "magnetic_order": "antiferromagnetic", "kind_of_order_is_decided_in_this_method": false}, "notes_on_the_results": {"notes": ["By Löwdin's projections, Bi's p orbital along the axis of Vzz holds 1.17 electrons, and the two across it 1.21 each on average. These counts move charge from anions to cations, so they compare only between sites with like neighbours, and to about 0.03 electron. In our tests an imbalance of under 0.2 electron followed the gradient poorly.", "At Hf and Zr, a coarser mesh of k-points may change the gradient by up to a quarter, or by 0.04 × 10²¹ V/m² where it is small.", "The remaining notes are on the crystal's structure and ground state.", "The magnetic order is undecided, since the lowest states are too close to rank with confidence. DFT often gives a metal weak moments that the real one lacks, so this one's may not be real."]}, "run_times": {"this_property": ["r²SCAN single point with electric field gradients, 2 runs (6 atoms, spin-polarised, 800 eV cutoff): 2.3 min (1,352 k-points) and 4.1 min (2,700 k-points) on 16 vCPUs (Intel Xeon).", "r²SCAN single point (6 atoms, 1,600 k-points, spin-polarised): 72 s on 16 vCPUs (Intel Xeon).", "Together these used 2.0 vCPU-hours."]}}